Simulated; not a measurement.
{"material": "amorphous Ca₂Sc₂O₅ on SiGe", "family": "amorphous insulators on silicon, germanium and other cubic channels", "design": {"channel": "SiGe", "host": "Ca", "guest": "Sc", "share": 0.5, "nitrogen": 0}, "what": "one cell of amorphous Ca₂Sc₂O₅", "formula": "Ca24Sc24O60", "method": "Quenched from the melt with the learned potential PET-MAD, which also gave the vibrations, and relaxed with its cell in r²SCAN (our DFT code). The gap with vibrations is from one snapshot, so its difference from the gap at rest is noisy. A gap is at Γ. It passes over one filled level for every 20 anions, and up to as many empty ones that are spread over fewer than ten atoms. Our DFT code is version 0.2.0, and VASP is version 6.6.1, in our patched build r10. PET-MAD gives forces in two ways, as the gradient of its energy and by a quicker direct prediction, which needn't agree with it. This cell was quenched with the gradient, and the glasses in the method's own check against measurements with the direct forces. The optical permittivity is from r²SCAN in VASP.", "check_against_measurements": {"summary": "This method failed its check, against internal photoemission from one group on 12 channels and photoemission from seven groups on silicon. Between channels, a change in the insulator's conduction edge over the channel's valence edge was 0.68 eV off (root mean square), where 0.5 was allowed and predicting no change gives 0.70. A change of insulator was 0.69 eV off for electrons, against 0.64, and 0.87 for holes, against 0.92. Without silica, both were about twice as far off as predicting no change. Against internal photoemission, the conduction edges of insulators other than silica lay 0.5 eV too low on silicon, on average, and 0.5 eV too high on germanium. Barriers for holes were 0.7 eV too high on average, and Al₂O₃'s and HfO₂'s on silicon 0.9 to 2.3 eV too high. Nine of the alloy channels weren't compared, SiGe among them. The channel's gap, which the barrier for electrons subtracts, is unchecked, as are the density, the permittivity and the bonds.", "properties": {}}, "caveats": ["By our own rule, a cell is partly crystallised if its cations' strongest Bragg peak is over half a perfect crystal's. Glassy ones have 0.15 to 0.4 of it, and some lie between.", "The hybrid's gaps of these glasses can miss those of real films by about 2 eV either way. Silica's is 9.9 eV against a measured 8.9 (Afanas'ev and Stesmans, 2000)."], "quench_ps": 13.8, "partly_crystallised": false, "density_g_cm3": 3.124, "optical_permittivity_zz": 3.519, "gap_ev": {"r2scan": 3.779, "hse06": 4.79, "dielectric_dependent_pbe0": 5.827, "dielectric_dependent_pbe0_with_vibrations": 5.735}, "cations": {"Ca": {"anions_around": 5.5, "median_bond_angstrom": 2.347}, "Sc": {"anions_around": 5.167, "median_bond_angstrom": 2.071}}, "largest_force_left_ev_angstrom": 0.048, "structure_from_learned_potential": {"lattice_angstrom": [[11.696, 0.0, 0.0], [0.0, 11.696, 0.0], [0.0, 0.0, 11.696]], "sites_fractional": [["O", 0.0342, 0.1781, 0.5018], ["Ca", 0.9971, 0.9912, 0.4453], ["O", 0.8709, 0.342, 0.1809], ["O", 0.7916, 0.8069, 0.0528], ["Ca", 0.4234, 0.1574, 0.0278], ["Ca", 0.8162, 0.6175, 0.0707], ["O", 0.5967, 0.436, 0.7484], ["Sc", 0.6239, 0.8492, 0.0354], ["Ca", 0.7672, 0.2362, 0.0548], ["O", 0.6851, 0.2226, 0.8461], ["O", 0.1617, 0.003, 0.351], ["Sc", 0.2749, 0.3825, 0.2357], ["Ca", 0.9269, 0.798, 0.8991], ["Sc", 0.0178, 0.3382, 0.0743], ["O", 0.3664, 0.546, 0.1656], ["O", 0.6489, 0.4912, 0.2049], ["Ca", 0.6878, 0.8327, 0.6394], ["Ca", 0.8226, 0.7251, 0.3862], ["O", 0.1066, 0.4442, 0.1895], ["O", 0.3588, 0.0039, 0.6846], ["O", 0.8089, 0.9038, 0.788], ["O", 0.88, 0.1535, 0.7191], ["O", 0.9156, 0.3093, 0.941], ["O", 0.5679, 0.9973, 0.9569], ["O", 0.2731, 0.7668, 0.6349], ["Ca", 0.1979, 0.4772, 0.5726], ["Sc", 0.1319, 0.5811, 0.0668], ["Sc", 0.166, 0.0867, 0.1903], ["O", 0.4694, 0.6492, 0.3841], ["O", 0.5071, 0.8013, 0.1398], ["O", 0.2902, 0.8352, 0.879], ["O", 0.0391, 0.1689, 0.1103], ["O", 0.01, 0.7995, 0.4037], ["Ca", 0.4392, 0.6786, 0.5772], ["Sc", 0.7044, 0.0473, 0.8625], ["Sc", 0.4387, 0.3865, 0.6593], ["Sc", 0.0227, 0.7314, 0.5824], ["O", 0.8953, 0.5993, 0.2527], ["O", 0.1506, 0.6691, 0.2236], ["O", 0.4049, 0.2847, 0.8482], ["Sc", 0.9192, 0.4891, 0.5491], ["O", 0.0737, 0.6793, 0.7479], ["Ca", 0.2225, 0.1725, 0.453], ["Sc", 0.3144, 0.6341, 0.3009], ["O", 0.9433, 0.4188, 0.3951], ["O", 0.2934, 0.3138, 0.5811], ["O", 0.8205, 0.0628, 0.9926], ["O", 0.0608, 0.5858, 0.4988], ["Sc", 0.5026, 0.4164, 0.1258], ["Ca", 0.6942, 0.2042, 0.6352], ["O", 0.5198, 0.4563, 0.5247], ["Sc", 0.5547, 0.5102, 0.356], ["Ca", 0.4637, 0.9026, 0.8146], ["Ca", 0.3132, 0.1808, 0.7201], ["O", 0.2992, 0.8026, 0.3424], ["O", 0.5645, 0.7469, 0.9073], ["Ca", 0.8909, 0.9609, 0.1396], ["Sc", 0.1365, 0.8313, 0.2912], ["O", 0.018, 0.4102, 0.6725], ["Ca", 0.9764, 0.2411, 0.319], ["O", 0.3887, 0.0798, 0.4547], ["O", 0.2685, 0.0455, 0.0579], ["Sc", 0.5027, 0.0376, 0.5801], ["Sc", 0.6185, 0.5931, 0.8422], ["O", 0.3315, 0.5337, 0.7131], ["O", 0.8625, 0.6607, 0.5803], ["O", 0.4573, 0.3749, 0.296], ["Sc", 0.0605, 0.547, 0.3253], ["Ca", 0.4854, 0.2442, 0.4341], ["O", 0.3475, 0.327, 0.0892], ["O", 0.2516, 0.6195, 0.9497], ["Ca", 0.421, 0.6731, 0.027], ["O", 0.874, 0.0681, 0.3068], ["O", 0.5138, 0.4973, 0.9607], ["O", 0.5018, 0.2266, 0.6311], ["Ca", 0.9999, 0.5238, 0.8428], ["Ca", 0.9945, 0.1246, 0.914], ["Sc", 0.7403, 0.0119, 0.3956], ["Ca", 0.3027, 0.9087, 0.5006], ["Ca", 0.8065, 0.3663, 0.8005], ["Ca", 0.5107, 0.8323, 0.328], ["O", 0.5777, 0.2795, 0.0516], ["O", 0.5094, 0.8656, 0.5358], ["O", 0.09, 0.9145, 0.1471], ["Sc", 0.0219, 0.2345, 0.6578], ["Ca", 0.3024, 0.4304, 0.9251], ["O", 0.2358, 0.5008, 0.3739], ["O", 0.1157, 0.4329, 0.9655], ["Sc", 0.8997, 0.9872, 0.6791], ["O", 0.6172, 0.0096, 0.7118], ["O", 0.7168, 0.5392, 0.4253], ["O", 0.8168, 0.9507, 0.5365], ["O", 0.7018, 0.8663, 0.325], ["Ca", 0.1818, 0.9401, 0.742], ["Sc", 0.5592, 0.3335, 0.8858], ["O", 0.7853, 0.3906, 0.6099], ["O", 0.6328, 0.1209, 0.4673], ["O", 0.779, 0.551, 0.8799], ["Sc", 0.2427, 0.6814, 0.7821], ["O", 0.0392, 0.9072, 0.6219], ["O", 0.9925, 0.6424, 0.9979], ["Sc", 0.8068, 0.4621, 0.2873], ["Sc", 0.19, 0.9058, 0.0026], ["Sc", 0.6677, 0.5145, 0.5937], ["O", 0.6094, 0.6568, 0.6758], ["O", 0.1991, 0.2345, 0.2799], ["O", 0.0621, 0.9386, 0.9005], ["O", 0.1262, 0.1438, 0.7535]]}, "structure_after_r2scan": {"lattice_angstrom": [[11.679, -0.051, 0.086], [-0.051, 11.542, -0.07], [0.086, -0.07, 11.835]], "sites_fractional": [["O", 0.0334, 0.1775, 0.5013], ["Ca", 0.9965, 0.9884, 0.4448], ["O", 0.8723, 0.3374, 0.1812], ["O", 0.7928, 0.8113, 0.0497], ["Ca", 0.4266, 0.1524, 0.0285], ["Ca", 0.8151, 0.6216, 0.0766], ["O", 0.5969, 0.4399, 0.7496], ["Sc", 0.6276, 0.8569, 0.0307], ["Ca", 0.7661, 0.243, 0.0504], ["O", 0.6844, 0.2273, 0.8434], ["O", 0.1607, 0.0027, 0.3478], ["Sc", 0.2751, 0.3789, 0.2339], ["Ca", 0.9219, 0.7878, 0.8894], ["Sc", 0.0192, 0.3351, 0.075], ["O", 0.3666, 0.5455, 0.1627], ["O", 0.6511, 0.4905, 0.2079], ["Ca", 0.6849, 0.8375, 0.634], ["Ca", 0.8284, 0.7216, 0.3928], ["O", 0.1069, 0.4397, 0.1905], ["O", 0.3543, 0.0031, 0.6833], ["O", 0.8061, 0.9051, 0.7857], ["O", 0.8788, 0.1569, 0.7216], ["O", 0.9173, 0.318, 0.9402], ["O", 0.5656, 0.0042, 0.9539], ["O", 0.255, 0.7554, 0.6261], ["Ca", 0.2025, 0.4796, 0.5728], ["Sc", 0.1312, 0.5823, 0.0706], ["Sc", 0.167, 0.0813, 0.1858], ["O", 0.4679, 0.6467, 0.3853], ["O", 0.5164, 0.8073, 0.1409], ["O", 0.2875, 0.839, 0.8672], ["O", 0.0395, 0.162, 0.1037], ["O", 0.0165, 0.7947, 0.4074], ["Ca", 0.4371, 0.6759, 0.5779], ["Sc", 0.7039, 0.052, 0.8579], ["Sc", 0.4381, 0.3872, 0.6656], ["Sc", 0.0322, 0.7289, 0.5857], ["O", 0.8979, 0.5978, 0.2545], ["O", 0.1525, 0.6654, 0.2269], ["O", 0.4041, 0.2959, 0.8407], ["Sc", 0.9206, 0.487, 0.5507], ["O", 0.068, 0.6795, 0.7555], ["Ca", 0.2214, 0.1723, 0.4492], ["Sc", 0.3152, 0.6319, 0.3008], ["O", 0.9417, 0.4157, 0.395], ["O", 0.2919, 0.3131, 0.583], ["O", 0.8164, 0.0674, 0.9882], ["O", 0.0636, 0.5806, 0.4998], ["Sc", 0.5053, 0.418, 0.1285], ["Ca", 0.6931, 0.2019, 0.632], ["O", 0.5189, 0.4573, 0.528], ["Sc", 0.5566, 0.5079, 0.3603], ["Ca", 0.4635, 0.9069, 0.8138], ["Ca", 0.3094, 0.1824, 0.7212], ["O", 0.3019, 0.8033, 0.339], ["O", 0.5633, 0.7527, 0.9073], ["Ca", 0.9008, 0.9679, 0.1276], ["Sc", 0.1385, 0.8303, 0.2908], ["O", 0.0157, 0.4099, 0.6755], ["Ca", 0.979, 0.2379, 0.3173], ["O", 0.386, 0.0787, 0.4554], ["O", 0.2717, 0.0382, 0.0551], ["Sc", 0.4973, 0.0381, 0.5799], ["Sc", 0.6211, 0.5987, 0.8412], ["O", 0.3314, 0.5359, 0.7175], ["O", 0.8665, 0.6581, 0.5822], ["O", 0.4575, 0.3733, 0.296], ["Sc", 0.0616, 0.5437, 0.3271], ["Ca", 0.4829, 0.2469, 0.4393], ["O", 0.3503, 0.3238, 0.0888], ["O", 0.2505, 0.6321, 0.956], ["Ca", 0.4252, 0.6772, 0.0309], ["O", 0.8777, 0.0616, 0.3039], ["O", 0.5174, 0.5023, 0.9639], ["O", 0.5, 0.2254, 0.6314], ["Ca", 0.0016, 0.5162, 0.8514], ["Ca", 0.9916, 0.1266, 0.9086], ["Sc", 0.7419, 0.0114, 0.3957], ["Ca", 0.2987, 0.9044, 0.5006], ["Ca", 0.8087, 0.3674, 0.7967], ["Ca", 0.5113, 0.8306, 0.3304], ["O", 0.5779, 0.2813, 0.0492], ["O", 0.5011, 0.8628, 0.5378], ["O", 0.0938, 0.9099, 0.1456], ["Sc", 0.0222, 0.2346, 0.6561], ["Ca", 0.308, 0.4376, 0.9329], ["O", 0.2365, 0.4964, 0.373], ["O", 0.1221, 0.4324, 0.9696], ["Sc", 0.9003, 0.9888, 0.6789], ["O", 0.6139, 0.0114, 0.7095], ["O", 0.7181, 0.537, 0.4271], ["O", 0.817, 0.9613, 0.5379], ["O", 0.7009, 0.8572, 0.3443], ["Ca", 0.1769, 0.9408, 0.7422], ["Sc", 0.5586, 0.3384, 0.8864], ["O", 0.7834, 0.3886, 0.6098], ["O", 0.6303, 0.1211, 0.4641], ["O", 0.7811, 0.5582, 0.8793], ["Sc", 0.2383, 0.6823, 0.783], ["O", 0.0384, 0.9074, 0.6204], ["O", 0.9917, 0.6407, 0.0031], ["Sc", 0.8083, 0.4594, 0.2888], ["Sc", 0.187, 0.8988, 0.9979], ["Sc", 0.6684, 0.5158, 0.5946], ["O", 0.6086, 0.6606, 0.6758], ["O", 0.196, 0.231, 0.2774], ["O", 0.0571, 0.9365, 0.9033], ["O", 0.1222, 0.1405, 0.7509]]}, "run_times": ["r²SCAN and HSE06 on the channel's crystal in our DFT code (8 atoms): 40 s on 16 vCPUs (AMD EPYC).", "melt and quench of the insulator on the channel with PET-MAD, 10 runs (230 atoms): 980 to 1,509 s each on 16 vCPUs (AMD EPYC, Intel Xeon).", "r²SCAN relaxation of the stack in our DFT code, 10 runs (230 atoms): 177 to 952 s each on 16 vCPUs (AMD EPYC, Intel Xeon).", "melt, quench and vibrations of the glass with PET-MAD, on its energy's gradient, 6 runs (108 atoms): 1,648 to 3,803 s each on 4 vCPUs (AMD EPYC, Intel Xeon).", "r²SCAN relaxation of the glass in our DFT code, 6 runs (108 atoms): 116 to 347 s each on 16 vCPUs (AMD EPYC, Intel Xeon).", "levels of the glass in our DFT code, once with HSE06 and twice with dielectric-dependent PBE0, 6 runs (108 atoms): 269 to 684 s each on 16 vCPUs (AMD EPYC, Intel Xeon)."]}